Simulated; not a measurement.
{"formula": "ZrSe3", "space_group": "Cmcm", "property": "surface energy and band edges", "of": {"face": "(1 3 0)", "termination": "Se, with Se at 0.51 Å and ZrSe at 1.79 Å beneath it as cut"}, "method": {"name": "r²SCAN+rVV10 on a slab, with HSE06 for the band edges that are marked so", "program": "dft", "known_error": "In our tests on ten faces, ionisation energies were on average 0.4 eV off in HSE06 and 0.8 in r²SCAN, and up to 1.1 and 1.7 too low (MgO), and seven faces' affinities 0.3 and 0.4 eV off on average, and up to 0.9 and 1.2; the surface energy is untested."}, "notes": ["Layers, chains or molecules can stay where the learned potential left them, with forces under the limit, so the outer atoms' moves are unsure.", "The cut breaks 4.2 Zr–Se (2.88 Å) bonds per nm², for the two new faces together.", "The slab is bare and stoichiometric. A learned potential (PET-OMat) chose its cut and starting positions, from which r²SCAN+rVV10 relaxed it, with its middle held. A reconstruction may have been missed."], "caution": "The crystal's structure or ground state is in some doubt; see the notes after the results.", "values": {"surface_energy_J_per_m2": 0.33, "ionisation_energy_eV": 5.43, "electron_affinity_eV": 4.88, "ionisation_energy_hse06_eV": 5.63, "electron_affinity_hse06_eV": 4.63, "gap_at_face_eV": 0.56, "tensile_surface_stress_averaged_over_directions_N_per_m": 0.3, "outer_atoms_move_out_from_slab_middle_A": {"Se": 0.02}}, "structure": {"cell": {"a": 5.436, "b": 19.131, "c": 3.763}, "sites": [["Zr", "4c", 0, 0.173, 0.25], ["Se", "4c", 0, 0.7232, 0.25], ["Se", "8g", 0.2162, 0.9121, 0.25]], "relaxed_in": "r²SCAN+rVV10", "starting_structure": "a calculated one from the Alexandria database", "slab": {"atoms": 40, "thickness_A": 20.7, "surface_cell": {"a": 3.76, "b": 12.57, "gamma": 90.0}}}, "ground_state": {"method": "r²SCAN+rVV10", "program": "dft", "energy_above_hull_meV_per_atom": 6, "magnetic_order": "none"}, "notes_on_the_results": {"notes": ["Another cut of this face gives 0.37 J/m².", "The remaining notes are on the crystal's structure and ground state.", "The crystal lies 6 meV per atom above another structure of this formula, a measured one (COD 1538873) in space group P2_1/m.", "At its size, the gap in r²SCAN+rVV10 is typically 20 to 40% too narrow, by our tests, and can be under half the real one."]}, "run_times": {"this_property": ["The learned potential PET-OMat, first guess at the structure, which DFT may not use (8 atoms): 10 s on 4 vCPUs (AMD EPYC).", "The learned potential PET-OMat, screening and relaxations of candidate slabs, 3 runs (at most 128 atoms): from 36 s (1 face) to 4.5 min (13 faces) on 16 vCPUs (AMD EPYC), summing to 6.3 min.", "r²SCAN+rVV10 relaxation in a fixed cell, 10 runs (cell with vacuum): from 7 s (16 atoms, 30 k-points, 4 steps) to 88 s (40 atoms, 12 k-points, 6 steps) on 16 vCPUs, summing to 7.5 min.", "r²SCAN+rVV10 single point, 7 runs: from 15 s (16 atoms, 15 k-points, cell with vacuum) to 51 s (24 atoms, 10 k-points, cell with vacuum) on 4 vCPUs (Intel Xeon), summing to 3.4 min.", "r²SCAN+rVV10 single point, 11 runs (cell with vacuum): from 18 s (24 atoms, 10 k-points) to 74 s (40 atoms, 24 k-points) on 16 vCPUs, summing to 5.2 min.", "r²SCAN+rVV10 single point with band energies, 5 runs (cell with vacuum): from 15 s (24 atoms, 48 k-points, bands at 33 k-points) to 2.1 min (40 atoms, 24 k-points, bands at 21 k-points) on 16 vCPUs, summing to 5.2 min.", "r²SCAN+rVV10 single point with band energies, 2 runs (8 atoms, bands at 1 k-point): 11 s (105 k-points) and 11 s (96 k-points) on 4 vCPUs (Intel Xeon).", "HSE06 single point with band energies (8 atoms, 105 k-points, bands at 4 k-points): 33 s on 16 vCPUs (AMD EPYC).", "HSE06 single point, 5 runs (cell with vacuum): from 36 s (16 atoms, 15 k-points) to 1.7 min (24 atoms, 10 k-points) on 16 vCPUs, summing to 5.3 min.", "Together these used 8.3 vCPU-hours.", "These runs were for 5 cuts of its faces together."]}}